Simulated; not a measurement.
{"material": "amorphous Zr₀.₉Ti₀.₁O₂ on monolayer MoSe₂", "family": "amorphous insulators on monolayer channels", "design": {"channel": "MoSe2", "host": "Zr", "guest": "Ti", "share": 0.1, "nitrogen": 0}, "what": "one periodic stack of amorphous Zr₀.₉Ti₀.₁O₂ and monolayer MoSe₂, with two interfaces", "formula": "Mo12Ti4Zr36H8O84Se24", "method": "A stack is periodic, with one perfect trigonal prismatic sheet of 12 formula units between the two faces of a film of the insulator. The film was melted and quenched alone by the learned potential PET-MAD, with every mass set to 25 u, and four hydrogens on each face, which extra anions balance (two H₂O in an oxide). Restraints kept it within 21 Å, the anions apart, and each hydrogen on an anion near its face. That potential, with D3's dispersion, laid the sheet on the film and set the stack's height. Then r²SCAN+rVV10 relaxed its atoms for up to about eight steps at Γ, and r²SCAN at one other k-point lined up the sheet and the film's middle by the potentials at their atoms. The insulator's edges are medians over 6 cells of the glass alone, which PET-MAD quenched and r²SCAN relaxed. They are from PBE0 with 1/ε∞ of exact exchange, in one snapshot of PET-MAD's zero-point and 300 K vibrations. The sheet is cut from the 2H crystal, as r²SCAN+rVV10 relaxes that. Its edges are the free sheet's in HSE06, each moved as spin–orbit coupling moves r²SCAN's. The code is our DFT code, but for the crystal, the spin–orbit shifts and the glass's ε∞, which are VASP's.", "check_against_measurements": {"summary": "This method failed its check, against 20 barriers for holes by photoemission on MoS₂ and WS₂ of one or more layers. A change of insulator was 1.31 eV off (root mean square), where 0.5 was allowed and predicting no change gives 1.28. The values were 1.0 eV off, and the worst, one each of TiO₂ and ZnO, 2.5 eV. Three changes of channel on silica were 0.95 eV off, against 0.57. Six conduction edges by internal photoemission were from 0.4 eV too low to 1.4 eV too high. These figures are from before hydrogen was tethered to the anions in the melt. The channel's gap, which the barrier for electrons subtracts, is unchecked, as are the density, the permittivity and the bonds.", "properties": {}}, "caveats": ["The barriers rest on the dipoles of the film's faces, which the potential and the assumed amount of hydrogen set, and the standard errors leave that out. The potential feels no long-range field, and nothing keeps a film unpolarised. So a stack's barriers are for the film's middle, between faces whose own can differ by 2 eV. An insulator that is grown on a sheet may meet it quite differently, and its screening of the sheet's gap isn't included.", "A stack has a gap if r²SCAN gives it over 0.3 eV at its one k-point. The others are averaged in, and the mean is unsound if they are the majority.", "By our own rule, a cell is partly crystallised if its cations' strongest Bragg peak is over half a perfect crystal's. Glassy ones have 0.15 to 0.4 of it, and some lie between.", "The hybrid's gaps of these glasses can miss those of real films by about 2 eV either way. Silica's is 9.9 eV against a measured 8.9 (Afanas'ev and Stesmans, 2000).", "The quick quench leaves defects in some films, such as molecules of water, or silicon with under four anions."], "this_stack": {"electron_barrier_ev": 1.082, "hole_barrier_ev": 2.642, "r2scan_gap_at_one_k_point_ev": 1.841}, "mean_of_all_stacks": {"electron_barrier_ev": 1.371, "hole_barrier_ev": 2.355, "percent_with_a_gap": 100.0}, "partly_crystallised": false, "strongest_bragg_peak_of_the_cations": 0.209, "closest_pair_across_without_hydrogen": {"atoms": "Se–O", "angstrom": 3.08}, "hydrogens_on_no_anion": 0, "oxygens_with_two_or_more_hydrogens": 0, "quench_ps": 14.1, "structure_from_learned_potential": {"lattice_angstrom": [[11.46, 0.0, 0.0], [-5.73, 9.924, 0.0], [0.0, 0.0, 26.46]], "sites_fractional": [["Mo", 0.1767, 0.6701, 0.0705], ["Se", 0.8438, 0.3373, 0.0077], ["Se", 0.8437, 0.3366, 0.133], ["Mo", 0.3444, 0.004, 0.0713], ["Se", 0.0105, 0.6706, 0.0078], ["Se", 0.0105, 0.6699, 0.1331], ["Mo", 0.1775, 0.1712, 0.071], ["Se", 0.8445, 0.8358, 0.0079], ["Se", 0.8442, 0.8372, 0.133], ["Mo", 0.3447, 0.5033, 0.0704], ["Se", 0.012, 0.1706, 0.0075], ["Se", 0.0098, 0.1701, 0.1331], ["Mo", 0.5104, 0.8361, 0.0703], ["Se", 0.1772, 0.5036, 0.008], ["Se", 0.1768, 0.5022, 0.1319], ["Mo", 0.5103, 0.3375, 0.0707], ["Se", 0.1785, 0.0044, 0.0091], ["Se", 0.1772, 0.0037, 0.1336], ["Mo", 0.6774, 0.6704, 0.0706], ["Se", 0.3439, 0.3366, 0.008], ["Se", 0.3444, 0.3378, 0.1334], ["Mo", 0.846, 0.0037, 0.0698], ["Se", 0.511, 0.6702, 0.0078], ["Se", 0.5106, 0.6704, 0.133], ["Mo", 0.6779, 0.1709, 0.0704], ["Se", 0.3436, 0.8374, 0.0081], ["Se", 0.3439, 0.8361, 0.1332], ["Mo", 0.8443, 0.5036, 0.0706], ["Se", 0.5102, 0.1704, 0.0083], ["Se", 0.5116, 0.1716, 0.1331], ["Mo", 0.0107, 0.8367, 0.0708], ["Se", 0.6775, 0.5037, 0.0083], ["Se", 0.6775, 0.5039, 0.133], ["Mo", 0.0097, 0.3357, 0.0702], ["Se", 0.6776, 0.0035, 0.0078], ["Se", 0.6793, 0.0033, 0.1314], ["Zr", 0.9749, 0.0314, 0.3796], ["O", 0.8104, 0.19, 0.5421], ["O", 0.4303, 0.9743, 0.3515], ["Zr", 0.5859, 0.9149, 0.3691], ["O", 0.3667, 0.8315, 0.5074], ["O", 0.3178, 0.3176, 0.5012], ["O", 0.9551, 0.0781, 0.4604], ["O", 0.0408, 0.9156, 0.3358], ["Zr", 0.3317, 0.9397, 0.7487], ["Zr", 0.0033, 0.3091, 0.5819], ["O", 0.8049, 0.6356, 0.6013], ["Zr", 0.9298, 0.582, 0.5636], ["O", 0.543, 0.7452, 0.3376], ["O", 0.8116, 0.3695, 0.7679], ["O", 0.5585, 0.0275, 0.2289], ["Zr", 0.4479, 0.5029, 0.7002], ["O", 0.2554, 0.1668, 0.5936], ["Zr", 0.7967, 0.8448, 0.4708], ["O", 0.9813, 0.8962, 0.5138], ["O", 0.6332, 0.6076, 0.661], ["O", 0.7845, 0.3962, 0.5848], ["Zr", 0.8013, 0.1402, 0.4676], ["Zr", 0.5054, 0.8409, 0.6803], ["Zr", 0.0494, 0.8586, 0.8321], ["O", 0.6533, 0.0407, 0.6683], ["O", 0.6438, 0.6673, 0.4403], ["O", 0.4591, 0.3402, 0.6691], ["Zr", 0.0452, 0.0137, 0.5743], ["O", 0.9294, 0.2447, 0.4045], ["Zr", 0.4129, 0.2332, 0.541], ["Zr", 0.8433, 0.0203, 0.6767], ["Zr", 0.7509, 0.7184, 0.7331], ["Zr", 0.226, 0.9192, 0.3369], ["O", 0.9929, 0.659, 0.8197], ["O", 0.1048, 0.7298, 0.3229], ["O", 0.6688, 0.7161, 0.5336], ["O", 0.5108, 0.114, 0.7506], ["O", 0.6949, 0.9398, 0.4986], ["Zr", 0.5573, 0.5941, 0.3666], ["O", 0.2116, 0.9007, 0.4162], ["O", 0.5713, 0.3657, 0.4883], ["Ti", 0.7132, 0.7342, 0.6018], ["O", 0.3143, 0.9603, 0.2623], ["O", 0.0524, 0.0178, 0.8057], ["O", 0.1433, 0.7434, 0.7227], ["O", 0.043, 0.4849, 0.5489], ["O", 0.9498, 0.1153, 0.3192], ["O", 0.7656, 0.9505, 0.4018], ["O", 0.5259, 0.4482, 0.5695], ["O", 0.2596, 0.3353, 0.7127], ["O", 0.6826, 0.0972, 0.3222], ["Zr", 0.8844, 0.2447, 0.3271], ["Zr", 0.6449, 0.3029, 0.4335], ["Zr", 0.049, 0.8107, 0.6763], ["Zr", 0.6401, 0.4267, 0.6241], ["O", 0.6117, 0.3054, 0.2842], ["O", 0.0582, 0.1394, 0.6617], ["O", 0.69, 0.2959, 0.6689], ["O", 0.5646, 0.5736, 0.7578], ["O", 0.4386, 0.8452, 0.747], ["O", 0.7411, 0.6369, 0.3366], ["Zr", 0.2594, 0.1826, 0.6701], ["O", 0.871, 0.6218, 0.4975], ["O", 0.3453, 0.0403, 0.5173], ["O", 0.6009, 0.4122, 0.3828], ["O", 0.8692, 0.1543, 0.7309], ["O", 0.1284, 0.4238, 0.4666], ["Zr", 0.6808, 0.1694, 0.6038], ["Zr", 0.1418, 0.2602, 0.4685], ["Zr", 0.9606, 0.5578, 0.7589], ["O", 0.1251, 0.6397, 0.4492], ["O", 0.4617, 0.8427, 0.4247], ["O", 0.5321, 0.2199, 0.5929], ["Zr", 0.5185, 0.1017, 0.2893], ["Zr", 0.3997, 0.9729, 0.4461], ["Zr", 0.0657, 0.3091, 0.7137], ["O", 0.0886, 0.2849, 0.7872], ["O", 0.8738, 0.204, 0.635], ["O", 0.4375, 0.1688, 0.4183], ["O", 0.1329, 0.4246, 0.6376], ["O", 0.0814, 0.4925, 0.7226], ["Ti", 0.032, 0.5378, 0.2888], ["O", 0.2868, 0.692, 0.5847], ["O", 0.8808, 0.5668, 0.2953], ["O", 0.786, 0.3562, 0.3662], ["O", 0.5251, 0.9783, 0.5764], ["O", 0.3361, 0.8546, 0.6544], ["O", 0.8252, 0.7614, 0.8065], ["O", 0.9282, 0.3658, 0.2659], ["O", 0.3354, 0.1433, 0.3194], ["O", 0.8265, 0.3447, 0.465], ["Ti", 0.7155, 0.4397, 0.3258], ["O", 0.9202, 0.8799, 0.6969], ["O", 0.9229, 0.836, 0.4165], ["O", 0.1238, 0.9084, 0.6073], ["O", 0.045, 0.653, 0.6318], ["O", 0.0669, 0.1979, 0.5445], ["O", 0.4298, 0.4295, 0.3264], ["Zr", 0.2995, 0.8816, 0.5763], ["Zr", 0.9869, 0.4584, 0.4184], ["O", 0.1687, 0.6238, 0.2431], ["O", 0.8519, 0.9179, 0.6043], ["Zr", 0.2187, 0.616, 0.5105], ["O", 0.8723, 0.6374, 0.7141], ["O", 0.1237, 0.7482, 0.5321], ["Zr", 0.194, 0.6229, 0.6609], ["O", 0.5763, 0.7804, 0.6108], ["O", 0.0333, 0.867, 0.9061], ["Zr", 0.514, 0.5216, 0.494], ["O", 0.4042, 0.6161, 0.5117], ["O", 0.1713, 0.1869, 0.4002], ["O", 0.6858, 0.8482, 0.7082], ["O", 0.2233, 0.0087, 0.7015], ["O", 0.239, 0.9176, 0.8117], ["O", 0.9337, 0.618, 0.3992], ["O", 0.6202, 0.1061, 0.4398], ["O", 0.3765, 0.6284, 0.6817], ["Zr", 0.5295, 0.8161, 0.5402], ["Zr", 0.699, 0.203, 0.7293], ["Zr", 0.3775, 0.2925, 0.3802], ["O", 0.0549, 0.4606, 0.3472], ["Zr", 0.0323, 0.7601, 0.4626], ["O", 0.4154, 0.4595, 0.4228], ["Ti", 0.9297, 0.7165, 0.3465], ["H", 0.3049, 0.8855, 0.2422], ["H", 0.6467, 0.0375, 0.2263], ["H", 0.3068, 0.1702, 0.2895], ["H", 0.1835, 0.5748, 0.2165], ["H", 0.0432, 0.0956, 0.7983], ["H", 0.0316, 0.9428, 0.9206], ["H", 0.7704, 0.6858, 0.8281], ["H", 0.1772, 0.3209, 0.8011]]}, "structure_after_r2scan": {"lattice_angstrom": [[11.46, 0.0, 0.0], [-5.73, 9.924, 0.0], [0.0, 0.0, 26.46]], "sites_fractional": [["Mo", 0.2008, 0.6718, 0.0744], ["Se", 0.8676, 0.3382, 0.0116], ["Se", 0.8679, 0.3382, 0.1374], ["Mo", 0.3686, 0.005, 0.0749], ["Se", 0.0345, 0.6717, 0.0115], ["Se", 0.0344, 0.6714, 0.1375], ["Mo", 0.2017, 0.1724, 0.0747], ["Se", 0.8677, 0.8374, 0.0118], ["Se", 0.8683, 0.8381, 0.1375], ["Mo", 0.3689, 0.5049, 0.0745], ["Se", 0.0352, 0.1714, 0.0114], ["Se", 0.0345, 0.1714, 0.1374], ["Mo", 0.5342, 0.8376, 0.0746], ["Se", 0.2012, 0.5047, 0.0118], ["Se", 0.2011, 0.5038, 0.1364], ["Mo", 0.5347, 0.3384, 0.0746], ["Se", 0.202, 0.0054, 0.0124], ["Se", 0.2011, 0.005, 0.1375], ["Mo", 0.7013, 0.6717, 0.0748], ["Se", 0.3683, 0.3383, 0.0117], ["Se", 0.3685, 0.3385, 0.1376], ["Mo", 0.8693, 0.0047, 0.0743], ["Se", 0.5349, 0.6717, 0.0118], ["Se", 0.5346, 0.6715, 0.1376], ["Mo", 0.7014, 0.1721, 0.0746], ["Se", 0.3679, 0.8384, 0.0118], ["Se", 0.3672, 0.8373, 0.1374], ["Mo", 0.8683, 0.5049, 0.0745], ["Se", 0.5346, 0.1715, 0.0119], ["Se", 0.5348, 0.1727, 0.1375], ["Mo", 0.0343, 0.8376, 0.0746], ["Se", 0.7015, 0.5051, 0.0119], ["Se", 0.7017, 0.5049, 0.1375], ["Mo", 0.0336, 0.3371, 0.0743], ["Se", 0.7014, 0.0048, 0.0118], ["Se", 0.7034, 0.0048, 0.1363], ["Zr", 0.9682, 0.0293, 0.3786], ["O", 0.8053, 0.1907, 0.5416], ["O", 0.4235, 0.9725, 0.3513], ["Zr", 0.5791, 0.912, 0.3682], ["O", 0.3578, 0.8306, 0.5061], ["O", 0.3094, 0.3171, 0.4999], ["O", 0.9475, 0.0767, 0.4589], ["O", 0.0328, 0.9125, 0.3343], ["Zr", 0.3253, 0.9416, 0.7471], ["Zr", 0.9982, 0.3109, 0.5809], ["O", 0.7974, 0.6368, 0.6], ["Zr", 0.9237, 0.5837, 0.563], ["O", 0.5351, 0.7422, 0.3367], ["O", 0.8055, 0.3695, 0.7656], ["O", 0.551, 0.0095, 0.2314], ["Zr", 0.4392, 0.5028, 0.6985], ["O", 0.2493, 0.1648, 0.592], ["Zr", 0.7886, 0.8437, 0.4694], ["O", 0.9734, 0.8962, 0.5128], ["O", 0.6249, 0.6075, 0.6596], ["O", 0.779, 0.3977, 0.5842], ["Zr", 0.7938, 0.1405, 0.4671], ["Zr", 0.4992, 0.8427, 0.6784], ["Zr", 0.0461, 0.8599, 0.8316], ["O", 0.6475, 0.0425, 0.6664], ["O", 0.6374, 0.666, 0.4385], ["O", 0.4506, 0.3407, 0.667], ["Zr", 0.0368, 0.0137, 0.5733], ["O", 0.9215, 0.2445, 0.4042], ["Zr", 0.4057, 0.2335, 0.5392], ["Zr", 0.8371, 0.0195, 0.6754], ["Zr", 0.7425, 0.7182, 0.7323], ["Zr", 0.2187, 0.9179, 0.3359], ["O", 0.987, 0.66, 0.8182], ["O", 0.0983, 0.7283, 0.3226], ["O", 0.6607, 0.7164, 0.532], ["O", 0.5028, 0.1175, 0.7488], ["O", 0.6886, 0.9408, 0.4974], ["Zr", 0.5499, 0.5906, 0.3647], ["O", 0.2044, 0.8992, 0.4153], ["O", 0.5619, 0.365, 0.4855], ["Ti", 0.7045, 0.7342, 0.6004], ["O", 0.308, 0.9531, 0.262], ["O", 0.0504, 0.0199, 0.8039], ["O", 0.1365, 0.7442, 0.7215], ["O", 0.0368, 0.4867, 0.5484], ["O", 0.9428, 0.1144, 0.3188], ["O", 0.7589, 0.9478, 0.4004], ["O", 0.5192, 0.4487, 0.5674], ["O", 0.2499, 0.3351, 0.7101], ["O", 0.6765, 0.0967, 0.3232], ["Zr", 0.8782, 0.2443, 0.3264], ["Zr", 0.6377, 0.3031, 0.4314], ["Zr", 0.0418, 0.8117, 0.6755], ["Zr", 0.6327, 0.427, 0.6227], ["O", 0.6074, 0.2997, 0.2825], ["O", 0.0502, 0.1375, 0.6582], ["O", 0.6799, 0.295, 0.6677], ["O", 0.5565, 0.5744, 0.7559], ["O", 0.4332, 0.848, 0.7447], ["O", 0.734, 0.6332, 0.3343], ["Zr", 0.2517, 0.1821, 0.6684], ["O", 0.8643, 0.6211, 0.4966], ["O", 0.3406, 0.0411, 0.5156], ["O", 0.5936, 0.4099, 0.3797], ["O", 0.8625, 0.1521, 0.7293], ["O", 0.119, 0.4221, 0.4664], ["Zr", 0.675, 0.1717, 0.6024], ["Zr", 0.1334, 0.2589, 0.4674], ["Zr", 0.9544, 0.559, 0.7577], ["O", 0.1176, 0.6396, 0.4482], ["O", 0.4575, 0.8429, 0.4246], ["O", 0.5278, 0.2229, 0.5904], ["Zr", 0.5127, 0.0958, 0.2878], ["Zr", 0.3932, 0.9727, 0.4448], ["Zr", 0.0572, 0.3109, 0.7116], ["O", 0.08, 0.2927, 0.7852], ["O", 0.8696, 0.2112, 0.6352], ["O", 0.4304, 0.1681, 0.4159], ["O", 0.128, 0.4257, 0.6365], ["O", 0.0742, 0.4942, 0.7205], ["Ti", 0.0292, 0.5369, 0.2885], ["O", 0.2802, 0.6936, 0.5834], ["O", 0.8764, 0.5654, 0.2937], ["O", 0.7803, 0.356, 0.3652], ["O", 0.5189, 0.9795, 0.5747], ["O", 0.3291, 0.8564, 0.653], ["O", 0.8188, 0.7649, 0.8047], ["O", 0.9237, 0.3653, 0.2656], ["O", 0.3277, 0.1399, 0.3172], ["O", 0.8184, 0.3453, 0.4641], ["Ti", 0.7098, 0.437, 0.3232], ["O", 0.9113, 0.8802, 0.6951], ["O", 0.9166, 0.8351, 0.4157], ["O", 0.1144, 0.9082, 0.6064], ["O", 0.0391, 0.655, 0.6309], ["O", 0.0603, 0.1981, 0.5434], ["O", 0.4213, 0.4273, 0.3244], ["Zr", 0.2914, 0.8817, 0.575], ["Zr", 0.9793, 0.4579, 0.4179], ["O", 0.1731, 0.6226, 0.246], ["O", 0.842, 0.9186, 0.6024], ["Zr", 0.2117, 0.6164, 0.5091], ["O", 0.8656, 0.6391, 0.7135], ["O", 0.1156, 0.7497, 0.5312], ["Zr", 0.1874, 0.6239, 0.6597], ["O", 0.5666, 0.7788, 0.6087], ["O", 0.0359, 0.8689, 0.9048], ["Zr", 0.5063, 0.5217, 0.4923], ["O", 0.3962, 0.6162, 0.5096], ["O", 0.1638, 0.1854, 0.3991], ["O", 0.6772, 0.8479, 0.7063], ["O", 0.2139, 0.0082, 0.7006], ["O", 0.2354, 0.9192, 0.8105], ["O", 0.9257, 0.6169, 0.3983], ["O", 0.6126, 0.1066, 0.4399], ["O", 0.3699, 0.6304, 0.6807], ["Zr", 0.5213, 0.8168, 0.5383], ["Zr", 0.6912, 0.2023, 0.7278], ["Zr", 0.3689, 0.2897, 0.3778], ["O", 0.0491, 0.4591, 0.3471], ["Zr", 0.025, 0.7606, 0.4616], ["O", 0.409, 0.457, 0.4209], ["Ti", 0.9222, 0.7139, 0.3449], ["H", 0.2991, 0.8775, 0.2424], ["H", 0.6348, 0.0108, 0.2262], ["H", 0.2998, 0.1647, 0.2864], ["H", 0.1968, 0.5743, 0.2219], ["H", 0.0347, 0.0942, 0.7986], ["H", 0.058, 0.9445, 0.9265], ["H", 0.7617, 0.7004, 0.8298], ["H", 0.1647, 0.337, 0.8028]]}, "definitions": "The barrier for holes is the channel's valence edge less the insulator's, and that for electrons is the insulator's conduction edge less the channel's. By our own rule, the glass's valence edge passes over one filled level for every 20 anions, which in oxides usually puts it 0.2 to 0.7 eV under the highest, and with nitrogen can put it further. Its conduction edge passes over up to as many empty levels that are spread over fewer than ten atoms.", "run_times": ["r²SCAN and HSE06 on the channel in our DFT code, 2 runs (3 to 12 atoms): 10 to 58 s each on 16 vCPUs (AMD EPYC).", "melt, quench and vibrations of the glass with PET-MAD, 6 runs (99 atoms): 1,673 to 2,534 s each on 4 vCPUs (AMD EPYC, Intel Xeon).", "r²SCAN relaxation of the glass in our DFT code, 6 runs (99 atoms): 88 to 442 s each on 16 vCPUs (AMD EPYC, Intel Xeon).", "levels of the glass in our DFT code, once with HSE06 and twice with dielectric-dependent PBE0, 6 runs (99 atoms): 208 to 513 s each on 16 vCPUs (AMD EPYC, Intel Xeon).", "melt and quench of the film with PET-MAD, 16 runs (132 atoms): 1,542 to 2,679 s each on 4 vCPUs (AMD EPYC).", "relaxation of the sheet on the film with PET-MAD and D3, 16 runs (168 atoms): 608 to 863 s each on 4 vCPUs (AMD EPYC).", "r²SCAN+rVV10 relaxation of the stack in our DFT code, 16 runs (168 atoms): 90 to 227 s each on 16 vCPUs (AMD EPYC, Intel Xeon)."]}